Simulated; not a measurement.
{"formula": "Ru", "space_group": "P6_3/mmc", "property": "sound speeds, the Debye temperature, and rough estimates of the thermal conductivity", "method": {"name": "Christoffel's equation for sound, starting from the crystal as relaxed in revPBE", "program": "dft", "run_in": "revPBE", "by_quantity": ["Debye temperature, longitudinal speed of sound, transverse speed of sound: revPBE, from the elastic constants"], "in_general": "The elastic constants, from strained cells in the ground state's own method, give the speeds and the Debye temperature. Cahill's model gives the conductivity of a glass, and Slack's formula a rough one for the crystal, with no scattering calculated and the anharmonicity guessed from Poisson's ratio. In our test on 51 measured crystals, with r²SCAN's elastic constants, Slack's was typically off by a factor of 2.6, either way. The ground state's own program gives the stresses. Our own scripts fit the elastic constants to them, and apply the published formulas."}, "values": {"longitudinal_sound_speed_of_a_polycrystal_in_km/s": 6.78, "shear_sound_speed_of_a_polycrystal_in_km/s": 3.97, "Debye_mean_of_the_sound_speeds_in_km/s": 4.4, "highest_sound_speed_in_any_direction_in_km/s": 7.17, "lowest_sound_speed_in_any_direction_in_km/s": 3.87, "acoustic_impedance_of_a_polycrystal_in_MRayl": 81.9, "Debye_temperature_from_the_elastic_constants_in_K": 544, "least_lattice_thermal_conductivity_at_300_K_by_Cahill's_model_in_W/(m_K)": 1.17, "lattice_thermal_conductivity_at_300_K_by_Slack's_formula_in_W/(m_K)": null}, "structure": {"cell": {"a": 2.731, "c": 4.305}, "sites": [["Ru", "2c", "1/3", "2/3", 0.25]], "relaxed_in": "revPBE", "starting_structure": "a measured one from the Crystallography Open Database"}, "notes_on_the_results": {"notes": ["Sound, from the elastic constants by the DFT code's revPBE: in a polycrystal 6.78 km/s lengthwise and 3.97 in shear, from a bulk modulus of 302 GPa, a shear modulus of 190 GPa and a density of 12.07 g/cm³. Its acoustic impedance is 81.9 MRayl.", "The three waves' speeds in km/s are 6.74, 3.94 and 3.87 along a; 7.17, 3.87 and 3.87 along c. Over all directions they range from 3.87 to 7.17.", "Debye temperature: 544 K, from a mean speed of 4.40 km/s, which is over the single crystal's directions and weights the slowest waves most.", "Cahill's model gives 1.17 W/(m K) at 300 K for the conductivity that its lattice would have as a glass, which is roughly the least that it could have.", "In revPBE it is a metal, whose electrons carry and scatter heat, so Slack's estimate is left out."]}, "run_times": {"this_calculation": ["revPBE relaxation in a fixed cell for the elastic constants, 2 runs (2 atoms, 17,100 k-points, 1 step): 4 to 6 s each on 4 vCPUs.", "revPBE relaxation in a fixed cell for the elastic constants, 2 runs (2 atoms, 17,100 k-points, 3 steps): 14 to 29 s each on 16 vCPUs.", "Together these used 12 vCPU-minutes."]}}